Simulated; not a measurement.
{"formula": "Ba2MgAg4Sn3", "space_group": "P-4m2", "property": "Mössbauer parameters", "of": {"nucleus": "119Sn"}, "method": {"name": "r²SCAN", "program": "dft", "known_error": "In our tests its isomer shifts missed 27 measured ones by 0.12 mm/s on average, and its splittings were typically a quarter off, and too large for tin(II)."}, "notes": ["The parameters are for atoms at rest. Velocities are for the γ ray of 23.87 keV. The splitting has the sign of eQVzz, for the excited level's tabulated quadrupole moment Q of −132 mb (Stone, IAEA, INDC(NDS)-0833, 2021). A site's number counts its element's sites in the structure's order.", "The isomer shift is against CaSnO₃ or SnO₂, from the density at the nucleus by a straight line that is fitted to the measured shifts of 27 sites. How well it ranks similar crystals hasn't been tested.", "Spin–orbit coupling is left out, which can move the gradients at and beside Sn. In our tests it moved some heavy elements' by next to nothing, and Bi's in Bi₂Se₃ by over half."], "values": {"sites": {"Sn1": {"isomer_shift_mm_per_s": 1.9, "quadrupole_splitting_mm_per_s": 0.33, "Vzz_1e21_V_per_m2": -4.01, "asymmetry": 0, "Vzz_axis": "along c"}, "Sn2": {"isomer_shift_mm_per_s": 1.99, "quadrupole_splitting_mm_per_s": -0.52, "Vzz_1e21_V_per_m2": 5.86, "asymmetry": 0.67, "Vzz_axis": "along c (towards a neighbouring Ag)"}}, "mean_isomer_shift_mm_per_s": 1.96}, "structure": {"cell": {"a": 4.816, "c": 11.458}, "sites": [["Ba", "2g", 0, 0.5, 0.2601], ["Mg", "1a", 0, 0, 0], ["Ag", "1c", 0.5, 0.5, 0.5], ["Ag", "1d", 0, 0, 0.5], ["Ag", "2g", 0, 0.5, 0.8719], ["Sn", "1b", 0.5, 0.5, 0], ["Sn", "2g", 0, 0.5, 0.6288]], "relaxed_in": "r²SCAN", "starting_structure": "a calculated one from the Alexandria database"}, "ground_state": {"method": "r²SCAN", "program": "dft", "energy_above_hull_meV_per_atom": 51, "magnetic_order": "none"}, "notes_on_the_results": {"notes": ["By Löwdin's projections, Sn1's valence shell holds 1.56 s and 3.45 p electrons, of which the p orbital along the axis of Vzz holds 1.10 electrons, and the two across it 1.17 each on average; Sn2's valence shell holds 1.50 s and 3.18 p electrons, of which the p orbital along the axis of Vzz holds 1.03 electrons, and the two across it 1.08 each on average. These counts move charge from anions to cations, so they compare only between sites with like neighbours, and to about 0.03 electron. In our tests an imbalance of under 0.2 electron followed the gradient poorly. In a few test crystals an s electron was worth about +3.6 mm/s of shift, and a p electron −0.4."]}, "run_times": {"this_property": ["r²SCAN single point with electric field gradients, 2 runs (10 atoms): 27 s (726 k-points) and 29 s (1,440 k-points) on 16 vCPUs (AMD EPYC).", "r²SCAN single point (10 atoms, 300 k-points): 63 s on 4 vCPUs (AMD EPYC).", "Together these used 19 vCPU-minutes."]}}